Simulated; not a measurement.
{"formula": "Ge2SeS", "space_group": "P2_1/m", "property": "point defect", "of": {"defect": "N on S's site"}, "method": {"name": "HSE06 supercell at one k-point, with the atoms held where r²SCAN+rVV10 left them after a search in PBEsol, and corrected for its size", "program": "VASP 6.6.1, with our DFT code for the band gap and the permittivities, and pydefect 0.10.1 for the correction", "known_error": "Only two deep acceptors' levels were checked, which were 0.06 and 0.13 eV deeper than measured; it binds localised holes less deeply than our study in r²SCAN, by up to 2 eV in the widest gaps."}, "notes": ["Charges from +1 to −1 were calculated, in a supercell of 48 atoms whose images lie 9.7 Å apart. There, at one mean-value k-point, away from Γ, VASP relaxed seven defect structures with PBEsol, and then, with r²SCAN+rVV10, the best at each charge that the defect held. A relaxation stops, often at its first step in the second functional, once it is predicted to gain under 4 meV more in the first or 8 meV in the second, and that gain is counted. One that runs out of steps may have up to 50 meV left. The size correction (after Kumagai and Oba) uses a static permittivity of 17 to 22 by axis.", "Only the nearest neighbours are listed, so longer bonds may be left out.", "The remaining notes are on the crystal's structure and ground state.", "The gap in r²SCAN+rVV10 is typically 20 to 30% too narrow, by our tests."], "caution": "Some of these results are doubtful; see the notes after them.", "structure": {"cell": {"a": 4.499, "b": 3.708, "c": 10.725, "beta": 90.54}, "sites": [["Ge", "2e", 0.1103, 0.25, 0.3669], ["Ge", "2e", 0.3631, 0.25, 0.8847], ["Se", "2e", 0.5082, 0.25, 0.6536], ["S", "2e", 0.9856, 0.25, 0.1462]], "relaxed_in": "r²SCAN+rVV10", "starting_structure": "an ordered model of a disordered alloy, made by putting other elements into a structure from the Materials Project or the Crystallography Open Database and relaxing it with the learned potential PET-OMat"}, "values": {"host_band_gap_eV": 1.54, "stable_charges": [1, 0, -1], "further_charges_may_be_stable": true, "transition_levels": [{"charges": "+1/0", "above_valence_band_eV": 0.17, "below_conduction_band_eV": 1.37}, {"charges": "0/-1", "above_valence_band_eV": 0.25, "below_conduction_band_eV": 1.29}]}, "ground_state": {"method": "r²SCAN+rVV10", "program": "our DFT code", "energy_above_hull_meV_per_atom": 30, "magnetic_order": "none"}, "repeats": [{"of": "the study of a defect in HSE06", "report": ["Our DFT code repeated one HSE06 run for each charge that counts, on the structure that was picked from VASP's runs, with its own PAW files. Counting from the valence-band top, it has (+1/0) at 0.17 eV (0.17 eV); (0/−1) at 0.25 eV (0.25 eV). VASP's values are in brackets. The gap, the step from the supercell's k-point to the true valence-band top and the permittivity weren't repeated. Our DFT code's orbitals weren't examined, so VASP's runs decide which states count."], "run_times": {"this_calculation": ["Our DFT code, HSE06 single point, 4 runs (48 atoms, 1 k-point): from 40 s (charged cell) to 85 s (spin-polarised) on 16 vCPUs (AMD EPYC), summing to 3.8 min.", "pydefect, finite-size charge corrections, 2 runs: 2 to 3 s each on 4 vCPUs (AMD EPYC).", "Our DFT code, r²SCAN+rVV10 single point with band energies (8 atoms, 120 k-points, bands at 26 k-points): 14 s on 4 vCPUs (AMD EPYC).", "Together these used 63 vCPU-minutes."]}}], "notes_on_the_results": {"notes": ["VASP then ran HSE06 on four of the defect's structures and on the perfect cell, with the atoms held. Those are the states that were stable in r²SCAN or might become so, and the hybrid hasn't tested any other charge. The valence-band top is the perfect cell's highest level, moved by r²SCAN's step from its k-point to the true top, and the gap of 1.5 eV is HSE06's by our DFT code.", "As the Fermi level rises through the gap, the defect's charge goes from +1 to 0, then −1. (+1/0) lies 0.17 eV above the valence-band top and 1.37 eV below the conduction-band bottom. (0/−1) lies 0.25 eV above the valence-band top and 1.29 eV below the conduction-band bottom.", "Counting from the valence-band top, the study from r²SCAN+rVV10's energies, in the same gap, has (0/−1) at 0.24 eV. That study's energy at a charge of 0 isn't plain r²SCAN's, whose self-interaction tends to spread a carrier. The trapped hole's energy is taken from its orbital, as calculated in the same structure without that carrier.", "At a charge of −1, it has 3 Ge at 1.94 Å, where S had 3 Ge at 2.44 Å, and lies 0.4 Å off the site. At a charge of 0, with one unpaired electron and 45% of the atoms' spin on one Ge and one N, it has 3 Ge at 1.87 to 1.97 Å, where S had 3 Ge at 2.44 Å, and lies 0.4 Å off the site. At a charge of +1, it has 3 Ge at 1.80 to 2.01 Å, where S had 3 Ge at 2.44 Å, and lies 0.5 Å off the site, and one Ge atom has moved 0.9 Å towards the defect's site.", "At a charge of +1 at least one starting structure didn't settle, or rearranged the whole cell, and is left out.", "No starting structure put a second hole into the first one's distortion, so a state with two may lie lower than any here, which would deepen its level or add one.", "The charge 0 is stable by only 0.04 eV, which is within this method's error, so it may not be stable at all."]}, "run_times": {"this_property": ["Our DFT code, r²SCAN single point, 2 runs (8 atoms): 7 s (60 k-points) and 12 s (200 k-points) on 4 vCPUs (AMD EPYC).", "Our DFT code, r²SCAN single point with band energies, 3 runs (8 atoms): from 6 s (60 k-points, bands at 24 k-points) to 16 s (60 k-points, bands at 110 k-points) on 4 vCPUs (AMD EPYC), summing to 33 s.", "Our DFT code, HSE06 single point with band energies (8 atoms, 96 k-points, bands at 4 k-points): 1.8 min on 16 vCPUs (AMD EPYC).", "Our DFT code, r²SCAN DFPT Γ-point phonons, permittivity and Born charges with their ground state (8 atoms, 120 k-points, 360-point k-mesh for the density and further k-points of its own for the field's response): 2.0 min on 16 vCPUs (AMD EPYC).", "pydefect, finite-size charge corrections, 13 runs: 2 to 4 s each on 4 vCPUs, summing to 33 s.", "Its runs, timed or not, include those on the perfect crystal, and the semilocal search for the defect's structures."]}}